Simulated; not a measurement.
{"formula": "Ba2NiIrSi2", "space_group": "P-4m2", "property": "plasma frequency and Fermi velocity", "method": {"name": "r²SCAN+rVV10", "program": "The DFT code and BoltzTraP2 26.3.1", "known_error": "In our tests on 28 metals, its plasma frequencies missed the measured ones by 13% in the median and were mostly too high, most of all in the magnets Fe and FeSn, at 1.7 and 2.6 times the measured."}, "notes": ["BoltzTraP2 interpolated the bands from 315 irreducible k-points. The sums over the Fermi surface are at 300 K, without spin–orbit coupling. The plasma frequency is Drude's, unscreened. All electrons are taken to have one mean free path λ, which isn't calculated. Correlations that make electrons heavier are left out."], "values": {"plasma_frequency_eV": 2.84, "rms_fermi_velocity_1e5_m_per_s": 4.37, "resistivity_times_mean_free_path_1e-16_ohm_m2": 27.5, "lowest_plasma_frequency_eV": 1.92, "highest_plasma_frequency_eV": 3.2, "resistivity_times_mean_free_path_along_best_axis_1e-16_ohm_m2": 21.7, "resistivity_times_mean_free_path_along_worst_axis_1e-16_ohm_m2": 59.1}, "structure": {"cell": {"a": 3.964, "c": 10.193}, "sites": [["Ba", "2g", 0, 0.5, 0.2952], ["Ni", "1a", 0, 0, 0], ["Ir", "1b", 0.5, 0.5, 0], ["Si", "2g", 0, 0.5, 0.8773]], "relaxed_in": "r²SCAN+rVV10", "starting_structure": "a calculated one from the Open Quantum Materials Database"}, "ground_state": {"method": "r²SCAN+rVV10", "program": "dft", "energy_above_hull_meV_per_atom": 21, "magnetic_order": "none"}, "notes_on_the_results": {"notes": ["The plasma frequency is 3.20 eV in the ab plane and 1.92 along c, with a root mean square of 2.84. On their own k-mesh, these sums have 0.43 states per eV and atom at the Fermi level.", "The resistivity times λ is 21.7 × 10⁻¹⁶ Ω m² in the ab plane and 59.1 along c, with a harmonic mean of 27.5."]}, "run_times": {"this_property": ["r²SCAN+rVV10 single point with band energies (6 atoms, 294 k-points, bands at 56 k-points): 17 s on 4 vCPUs (AMD EPYC).", "r²SCAN+rVV10 single point with band energies, 4 runs (6 atoms, 294 k-points): from 7 s (bands at 140 k-points) to 14 s (bands at 320 k-points) on 16 vCPUs (AMD EPYC), summing to 42 s.", "BoltzTraP2, band interpolation and Boltzmann transport, 3 runs (6 atoms, 4 bands): from 3 s (56 irreducible k-points) to 3 s (315 irreducible k-points) on 4 vCPUs (AMD EPYC), summing to 9 s.", "Together these used 13 vCPU-minutes."]}}